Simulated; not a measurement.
{"formula": "CaNbF6", "space_group": "C2/m", "property": "magnetic ground state among collinear orders", "method": {"name": "r²SCAN", "program": "dft", "known_error": "On insulators without a U in our tests, it told rightly whether a magnet has a net moment or is an antiferromagnet in 124 of 135, missed measured ordered moments by 0.4 μB on average, and gave an order to 9 of 22 that really have none. Its competing phases and elements may have used one too. Put on one zero, their energies agreed within 0.13 meV per atom in nine of ten, but about one magnetic run in fifty ended in another state."}, "notes": ["The moments are spins alone, and a site's is that within a sphere whose radius is about 0.4 of its atom's shortest bond. That holds only a third to three quarters of a 4d or 5d ion's spin."], "caution": "Some of these results are doubtful; see the notes after them.", "structure": {"cell": {"a": 10.017, "b": 6.092, "c": 5.872, "beta": 122.55}, "sites": [["Ca", "2a", 0, 0, 0], ["Nb", "2d", 0, 0.5, 0.5], ["F", "4i", 0.2665, 0, 0.2531], ["F", "8j", 0.0006, 0.2624, 0.7312]], "relaxed_in": "r²SCAN", "starting_structure": "a calculated one, made by putting other elements into a structure from the Materials Project or the Crystallography Open Database and relaxing it with the learned potential PET-OMat"}, "values": {"magnetic_order": "ferromagnetic", "kind_of_order_is_decided_in_this_method": false, "net_moment_μB_per_formula_unit": 1.0, "magnetisation_T": 0.077, "site_moments_μB": {"Nb": 0.49}, "list_of_orders_from_another_structure_or_filling": [{"order": "spins opposed in 7/12 of the Nb–Nb pairs at 5.98 Å", "energy_meV_per_magnetic_atom": -171}, {"order": "spins opposed in 2/3 of the Nb–Nb pairs at 5.98 Å", "energy_meV_per_magnetic_atom": -157}, {"order": "spins opposed in half of the Nb–Nb pairs at 5.98 Å", "energy_meV_per_magnetic_atom": -40}, {"order": "parallel spins", "energy_meV_per_magnetic_atom": 0}]}, "ground_state": {"method": "r²SCAN", "program": "dft", "energy_above_hull_meV_per_atom": 28}, "notes_on_the_results": {"notes": ["By their coarse meshes of k-points, the list's energies can be several meV off.", "The crystal's structure is within 0.1 Å of space group R-3m.", "The crystal's relaxation began in space group Fm-3m with 8 atoms in the primitive cell, and didn't keep that symmetry.", "The magnetic order is undecided, since the lowest states are too close to rank with confidence. One of them has opposed spins and no net moment, and the values are for another.", "This is the lowest state found from nine collinear starts. The list's distances and energies, per Nb, are from rougher runs with fewer k-points, on the structure to which parallel spins first relaxed. With the two compared states relaxed and with the full k-points, the best other state lies 0.2 meV per Nb higher. The gap depends on the order: in r²SCAN and on the same k-points, another state, with opposed spins and no net moment, has a gap that is 0.07 eV wider. The list leaves out the state without moments, which lies at +268. In the list, the states at −40 and 0 are metals.", "Parallel spins gain 233 meV per Nb on leaving the crystal's symmetry, under which the electrons share a degenerate level's orbitals equally. That comes from filling some of those orbitals rather than others, together with the distortion, and mostly from the filling if the atoms hardly move.", "The list is from before parallel spins gained 233 meV per Nb, so its differences hold much of that gain, and aren't couplings of the spins.", "Without a U, the gap in r²SCAN of a compound with moments on an open d shell can be several times too narrow."]}}